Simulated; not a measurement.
{"material": "ZnO/Mg₀.₁₂₅Zn₀.₈₇₅O on Al₀.₁₈₇₅Ga₀.₈₁₂₅N(10−10)", "family": "junctions of wurtzite nitrides and oxides", "design": {"substrate": "Al0.1875Ga0.8125N", "face": "10-10", "first": "ZnO", "second": "Mg0.125Zn0.875O"}, "junction": "ZnO/Mg₀.₁₂₅Zn₀.₈₇₅O on Al₀.₁₈₇₅Ga₀.₈₁₂₅N(10−10)", "substrate": "Al0.1875Ga0.8125N", "face": "10-10", "method": "VASP. Each layer is strained to the substrate's lattice and relaxed in r²SCAN+rVV10. Its band edges are HSE06's, plus the shift that spin–orbit coupling gives the valence edge in r²SCAN. A superlattice of the two, relaxed in r²SCAN, lines them up. An alloy's conduction edge is the centre of its lowest unfolded valley.", "check_against_measurements": {"summary": "Against ten measured wurtzite junctions, all with GaN or ZnO as one side, changes in the barrier for holes were worse than predicting none. That comes from ScAlN on GaN, which missed a second-hand value (Jin et al., 2020, as quoted by Lonergan et al., 2026) by 0.79 eV. Our DFT code gives the same barrier within 0.01, and the cause is unchecked. Scandium was left out of these rules after that was seen. The other nine missed by 0.07 on average, where their measured barriers average only 0.11 and none is over 0.25, so they miss the bar too. Of four barriers for electrons, two came out at about half the measured value, and one at over twice it. Larger barriers are unchecked, and the gaps weren't scored.", "properties": {"barrier for electrons": {"bar": "missed, with only four measured junctions against the six needed, which were 0.18 eV off on barriers that average 0.33", "least_change_taken_as_resolved": "0.35 eV"}, "barrier for holes": {"bar": "missed, with an error in a change of 0.25 eV, or 0.09 without one junction with scandium, where predicting no change has 0.17 and the bar is half of that", "least_change_taken_as_resolved": "0.35 eV"}}, "failed": {"barrier for holes, counting one junction with scandium, which was then left out of the family": "an error in a change of 0.25 eV, against a bar of 0.09 and 0.17 for predicting no change"}}, "limits": "The atoms are at rest and the interfaces abrupt. Each layer is taken as coherent and uniform, whether or not it could be grown so. This method's gaps are mostly too small, by up to about 0.3 eV in cubic III–V compounds, 0.5 in cubic II–VI ones and 0.9 in ZnO, so it can close a narrow gap that is really open. An alloy's small cell can split its top valence bands without any strain, which lifts its valence edge. The small cell also mixes the valleys, so the conduction edge can lie 0.3 eV above the cell's lowest level, and is then uncertain by about 0.1.", "definition": "A barrier is the step in energy that a carrier meets in passing from the first layer into the second, as the mean of the superlattice's two interfaces. For electrons it is the second layer's conduction edge less the first's, and for holes the first layer's valence edge less the second's.", "barriers_eV": {"HSE06": {"electrons": 0.15, "holes": 0.118}, "HSE06 with spin–orbit coupling": {"electrons": 0.15, "holes": 0.117}}, "alignment_as_calculated": "of type I, with both carriers in the first layer, though its smaller barrier is near enough to zero for the method's error to change the type", "first_layer": {"material": "ZnO", "cell": "four atoms", "unstrained_a_by_Vegards_law_A": 3.228, "mean_strain_in_plane_percent": -1.64, "strain_along_growth_axis_percent": 2.03, "mean_tensile_stress_in_plane_GPa": -2.9, "mean_bond_lengths_A": {"Zn–O": 1.963}, "band_gap_eV": {"HSE06": 2.486, "HSE06 with spin–orbit coupling": 2.482}, "HSE06_valleys_above_conduction_edge_eV": {"Γ": [0.0], "U": [4.81, 4.89, 4.81], "M": [5.3, 5.47, 5.3], "K": [6.97]}, "r2SCAN_splitting_of_top_two_valence_bands_eV": 0.104, "structure_before_relaxing": {"cell_A": [[5.142, 0.0, 0.0], [0.0, 3.167, 0.0], [0.0, -1.584, 2.823]], "symbols": ["Zn", "O", "Zn", "O"], "positions_A": [[1.286, -0.0, 1.882], [3.214, -0.0, 1.882], [3.856, 1.584, 0.941], [0.643, 1.584, 0.941]]}, "structure_after_relaxing": {"cell_A": [[5.142, 0.0, 0.0], [0.0, 3.167, 0.0], [0.0, -1.584, 2.852]], "symbols": ["Zn", "O", "Zn", "O"], "positions_A": [[1.265, 0.003, 1.91], [3.234, -0.003, 1.93], [3.836, 1.58, 0.942], [0.663, 1.586, 0.922]]}}, "second_layer": {"material": "Mg0.125Zn0.875O", "cell": "one special quasirandom structure of 32 atoms", "unstrained_a_by_Vegards_law_A": 3.229, "mean_strain_in_plane_percent": -1.63, "strain_along_growth_axis_percent": 2.0, "mean_tensile_stress_in_plane_GPa": -2.7, "mean_bond_lengths_A": {"Mg–O": 1.951, "Zn–O": 1.964}, "band_gap_eV": {"HSE06": 2.755, "HSE06 with spin–orbit coupling": 2.749}, "HSE06_valleys_above_conduction_edge_eV": {"Γ": [0.0], "U": [4.66, 4.74, 4.66], "M": [5.21, 5.38, 5.2], "K": [6.62]}, "r2SCAN_splitting_of_top_two_valence_bands_by_strain_and_the_cells_low_symmetry_eV": 0.105, "structure_before_relaxing": {"cell_A": [[10.284, 0.0, 0.0], [0.0, 6.334, 0.0], [0.0, -3.167, 5.648]], "symbols": ["Mg", "O", "Zn", "O", "Zn", "O", "Mg", "O", "Zn", "O", "Zn", "O", "Zn", "O", "Zn", "O", "Zn", "O", "Zn", "O", "Zn", "O", "Zn", "O", "Zn", "O", "Zn", "O", "Zn", "O", "Zn", "O"], "positions_A": [[1.286, -0.0, 1.883], [3.214, -0.0, 1.883], [3.856, 1.584, 0.941], [0.643, 1.584, 0.941], [1.286, -1.584, 4.707], [3.214, -1.584, 4.707], [3.856, -0.0, 3.766], [0.643, -0.0, 3.766], [1.286, 3.167, 1.883], [3.214, 3.167, 1.883], [3.856, 4.75, 0.941], [0.643, 4.75, 0.941], [1.286, 1.584, 4.707], [3.214, 1.584, 4.707], [3.856, 3.167, 3.766], [0.643, 3.167, 3.766], [6.428, -0.0, 1.883], [8.356, -0.0, 1.883], [8.998, 1.584, 0.941], [5.785, 1.584, 0.941], [6.428, -1.584, 4.707], [8.356, -1.584, 4.707], [8.998, -0.0, 3.766], [5.785, -0.0, 3.766], [6.428, 3.167, 1.883], [8.356, 3.167, 1.883], [8.998, 4.75, 0.941], [5.785, 4.75, 0.941], [6.428, 1.584, 4.707], [8.356, 1.584, 4.707], [8.998, 3.167, 3.766], [5.785, 3.167, 3.766]]}, "structure_after_relaxing": {"cell_A": [[10.284, 0.0, 0.0], [0.0, 6.334, 0.0], [0.0, -3.167, 5.704]], "symbols": ["Mg", "O", "Zn", "O", "Zn", "O", "Mg", "O", "Zn", "O", "Zn", "O", "Zn", "O", "Zn", "O", "Zn", "O", "Zn", "O", "Zn", "O", "Zn", "O", "Zn", "O", "Zn", "O", "Zn", "O", "Zn", "O"], "positions_A": [[1.261, 0.003, 1.897], [3.215, -0.0, 1.949], [3.832, 1.567, 0.946], [0.663, 1.58, 0.926], [1.263, -1.58, 4.769], [3.238, -1.578, 4.783], [3.835, -0.003, 3.804], [0.682, 0.001, 3.763], [1.264, 3.17, 1.901], [3.239, 3.167, 1.929], [3.831, 4.767, 0.945], [0.664, 4.759, 0.926], [1.263, 1.582, 4.77], [3.237, 1.573, 4.782], [3.826, 3.164, 3.804], [0.666, 3.168, 3.773], [6.421, 0.001, 1.92], [8.393, -0.001, 1.928], [8.977, 1.589, 0.932], [5.807, 1.579, 0.924], [6.407, -1.579, 4.761], [8.377, -1.585, 4.774], [8.995, -0.002, 3.798], [5.79, 0.001, 3.776], [6.398, 3.169, 1.91], [8.37, 3.166, 1.925], [8.977, 4.742, 0.934], [5.806, 4.757, 0.924], [6.407, 1.582, 4.761], [8.377, 1.581, 4.775], [8.979, 3.164, 3.787], [5.802, 3.168, 3.776]]}}, "superlattice_before_relaxing": {"cell_A": [[10.284, 0.0, 0.0], [0.0, 6.334, 0.0], [0.0, 0.0, 22.817]], "symbols": ["Zn", "O", "Zn", "O", "Zn", "O", "Zn", "O", "Zn", "O", "Zn", "O", "Zn", "O", "Zn", "O", "Zn", "O", "Zn", "O", "Zn", "O", "Zn", "O", "Zn", "O", "Zn", "O", "Zn", "O", "Zn", "O", "Zn", "O", "Zn", "O", "Zn", "O", "Zn", "O", "Zn", "O", "Zn", "O", "Zn", "O", "Zn", "O", "Zn", "O", "Zn", "O", "Zn", "O", "Zn", "O", "Zn", "O", "Zn", "O", "Zn", "O", "Zn", "O", "Mg", "O", "Zn", "O", "Zn", "O", "Mg", "O", "Zn", "O", "Zn", "O", "Zn", "O", "Zn", "O", "Zn", "O", "Zn", "O", "Zn", "O", "Zn", "O", "Zn", "O", "Zn", "O", "Zn", "O", "Zn", "O", "Mg", "O", "Zn", "O", "Zn", "O", "Mg", "O", "Zn", "O", "Zn", "O", "Zn", "O", "Zn", "O", "Zn", "O", "Zn", "O", "Zn", "O", "Zn", "O", "Zn", "O", "Zn", "O", "Zn", "O", "Zn", "O"], "positions_A": [[1.265, 0.003, 1.91], [3.234, 6.331, 1.93], [3.836, 1.58, 0.942], [0.663, 1.586, 0.922], [1.265, 4.754, 4.762], [3.234, 4.748, 4.782], [3.836, 6.331, 3.794], [0.663, 0.003, 3.774], [1.265, 3.17, 7.614], [3.234, 3.164, 7.635], [3.836, 4.747, 6.647], [0.663, 4.753, 6.626], [1.265, 1.587, 10.466], [3.234, 1.581, 10.487], [3.836, 3.164, 9.499], [0.663, 3.17, 9.478], [1.265, 3.17, 1.91], [3.234, 3.164, 1.93], [3.836, 4.747, 0.942], [0.663, 4.753, 0.922], [1.265, 1.587, 4.762], [3.234, 1.581, 4.782], [3.836, 3.164, 3.794], [0.663, 3.17, 3.774], [1.265, 0.003, 7.614], [3.234, 6.331, 7.635], [3.836, 1.58, 6.647], [0.663, 1.586, 6.626], [1.265, 4.754, 10.466], [3.234, 4.748, 10.487], [3.836, 6.331, 9.499], [0.663, 0.003, 9.478], [6.407, 0.003, 1.91], [8.376, 6.331, 1.93], [8.978, 1.58, 0.942], [5.805, 1.586, 0.922], [6.407, 4.754, 4.762], [8.376, 4.748, 4.782], [8.978, 6.331, 3.794], [5.805, 0.003, 3.774], [6.407, 3.17, 7.614], [8.376, 3.164, 7.635], [8.978, 4.747, 6.647], [5.805, 4.753, 6.626], [6.407, 1.587, 10.466], [8.376, 1.581, 10.487], [8.978, 3.164, 9.499], [5.805, 3.17, 9.478], [6.407, 3.17, 1.91], [8.376, 3.164, 1.93], [8.978, 4.747, 0.942], [5.805, 4.753, 0.922], [6.407, 1.587, 4.762], [8.376, 1.581, 4.782], [8.978, 3.164, 3.794], [5.805, 3.17, 3.774], [6.407, 0.003, 7.614], [8.376, 6.331, 7.635], [8.978, 1.58, 6.647], [5.805, 1.586, 6.626], [6.407, 4.754, 10.466], [8.376, 4.748, 10.487], [8.978, 6.331, 9.499], [5.805, 0.003, 9.478], [1.261, 0.003, 13.305], [3.215, 6.334, 13.358], [3.832, 1.567, 12.355], [0.663, 1.58, 12.334], [1.263, 4.754, 16.178], [3.238, 4.756, 16.191], [3.835, 6.331, 15.213], [0.682, 0.001, 15.171], [1.264, 3.17, 13.309], [3.239, 3.167, 13.337], [3.831, 4.767, 12.353], [0.664, 4.759, 12.335], [1.263, 1.582, 16.178], [3.237, 1.573, 16.19], [3.826, 3.164, 15.212], [0.666, 3.168, 15.181], [6.421, 0.001, 13.329], [8.393, 6.333, 13.337], [8.977, 1.589, 12.341], [5.807, 1.579, 12.333], [6.407, 4.755, 16.169], [8.377, 4.749, 16.183], [8.995, 6.332, 15.206], [5.79, 0.001, 15.185], [6.398, 3.169, 13.319], [8.37, 3.166, 13.334], [8.977, 4.742, 12.342], [5.806, 4.757, 12.333], [6.407, 1.582, 16.17], [8.377, 1.581, 16.184], [8.979, 3.164, 15.196], [5.802, 3.168, 15.185], [1.261, 3.17, 19.01], [3.215, 3.167, 19.062], [3.832, 4.734, 18.059], [0.663, 4.747, 18.039], [1.263, 1.587, 21.882], [3.238, 1.589, 21.896], [3.835, 3.164, 20.917], [0.682, 3.168, 20.876], [1.264, 0.003, 19.014], [3.239, 6.334, 19.042], [3.831, 1.6, 18.058], [0.664, 1.592, 18.04], [1.263, 4.749, 21.883], [3.237, 4.74, 21.895], [3.826, 6.331, 20.917], [0.666, 0.001, 20.886], [6.421, 3.168, 19.033], [8.393, 3.166, 19.041], [8.977, 4.756, 18.045], [5.807, 4.746, 18.038], [6.407, 1.588, 21.874], [8.377, 1.582, 21.887], [8.995, 3.165, 20.911], [5.79, 3.168, 20.889], [6.398, 0.002, 19.023], [8.37, 6.333, 19.038], [8.977, 1.575, 18.047], [5.806, 1.59, 18.038], [6.407, 4.749, 21.874], [8.377, 4.748, 21.888], [8.979, 6.331, 20.9], [5.802, 0.001, 20.889]]}, "superlattice_after_relaxing": {"cell_A": [[10.284, 0.0, 0.0], [0.0, 6.334, 0.0], [0.0, 0.0, 22.817]], "symbols": ["Zn", "O", "Zn", "O", "Zn", "O", "Zn", "O", "Zn", "O", "Zn", "O", "Zn", "O", "Zn", "O", "Zn", "O", "Zn", "O", "Zn", "O", "Zn", "O", "Zn", "O", "Zn", "O", "Zn", "O", "Zn", "O", "Zn", "O", "Zn", "O", "Zn", "O", "Zn", "O", "Zn", "O", "Zn", "O", "Zn", "O", "Zn", "O", "Zn", "O", "Zn", "O", "Zn", "O", "Zn", "O", "Zn", "O", "Zn", "O", "Zn", "O", "Zn", "O", "Mg", "O", "Zn", "O", "Zn", "O", "Mg", "O", "Zn", "O", "Zn", "O", "Zn", "O", "Zn", "O", "Zn", "O", "Zn", "O", "Zn", "O", "Zn", "O", "Zn", "O", "Zn", "O", "Zn", "O", "Zn", "O", "Mg", "O", "Zn", "O", "Zn", "O", "Mg", "O", "Zn", "O", "Zn", "O", "Zn", "O", "Zn", "O", "Zn", "O", "Zn", "O", "Zn", "O", "Zn", "O", "Zn", "O", "Zn", "O", "Zn", "O", "Zn", "O"], "positions_A": [[1.264, -0.0, 1.922], [3.233, 6.333, 1.917], [3.831, 1.579, 0.921], [0.66, 1.583, 0.93], [1.266, 4.75, 4.774], [3.236, 4.75, 4.772], [3.836, 6.333, 3.78], [0.663, -0.001, 3.785], [1.267, 3.167, 7.627], [3.236, 3.167, 7.63], [3.837, 4.75, 6.636], [0.665, 4.751, 6.638], [1.261, 1.589, 10.483], [3.233, 1.582, 10.488], [3.834, 3.166, 9.497], [0.661, 3.168, 9.489], [1.264, 3.167, 1.921], [3.234, 3.166, 1.915], [3.831, 4.753, 0.921], [0.66, 4.751, 0.93], [1.266, 1.583, 4.774], [3.236, 1.583, 4.772], [3.836, 3.166, 3.779], [0.663, 3.166, 3.784], [1.265, 0.001, 7.63], [3.235, 6.334, 7.627], [3.837, 1.584, 6.636], [0.665, 1.583, 6.638], [1.261, 4.747, 10.483], [3.233, 4.751, 10.487], [3.833, 6.334, 9.492], [0.663, 0.001, 9.493], [6.403, 0.0, 1.917], [8.374, 6.333, 1.916], [8.975, 1.582, 0.927], [5.803, 1.584, 0.927], [6.407, 4.751, 4.774], [8.377, 4.75, 4.769], [8.977, 6.333, 3.779], [5.805, -0.0, 3.783], [6.406, 3.168, 7.63], [8.375, 3.167, 7.621], [8.979, 4.751, 6.633], [5.807, 4.751, 6.638], [6.401, 1.584, 10.485], [8.372, 1.584, 10.475], [8.975, 3.167, 9.484], [5.804, 3.168, 9.494], [6.403, 3.167, 1.919], [8.374, 3.166, 1.916], [8.975, 4.75, 0.927], [5.803, 4.75, 0.927], [6.407, 1.583, 4.774], [8.377, 1.583, 4.769], [8.978, 3.166, 3.779], [5.805, 3.167, 3.784], [6.407, 0.001, 7.629], [8.376, 6.334, 7.623], [8.979, 1.583, 6.633], [5.807, 1.584, 6.638], [6.402, 4.752, 10.485], [8.372, 4.751, 10.475], [8.977, 6.334, 9.486], [5.803, 0.001, 9.492], [1.26, 0.001, 13.313], [3.21, 6.334, 13.354], [3.833, 1.57, 12.356], [0.666, 1.575, 12.346], [1.266, 4.754, 16.185], [3.24, 4.764, 16.18], [3.834, 6.334, 15.199], [0.688, -0.0, 15.174], [1.261, 3.168, 13.319], [3.236, 3.167, 13.337], [3.833, 4.764, 12.355], [0.666, 4.76, 12.346], [1.266, 1.58, 16.185], [3.24, 1.569, 16.18], [3.825, 3.166, 15.21], [0.666, 3.167, 15.191], [6.423, 0.001, 13.342], [8.395, 6.334, 13.332], [8.98, 1.591, 12.336], [5.804, 1.579, 12.349], [6.407, 4.756, 16.181], [8.378, 4.752, 16.178], [9.002, 6.333, 15.197], [5.785, -0.0, 15.194], [6.399, 3.167, 13.335], [8.372, 3.167, 13.33], [8.98, 4.744, 12.336], [5.804, 4.756, 12.349], [6.408, 1.578, 16.181], [8.379, 1.58, 16.178], [8.979, 3.166, 15.191], [5.801, 3.167, 15.199], [1.259, 3.168, 19.016], [3.209, 3.167, 19.046], [3.832, 4.735, 18.047], [0.666, 4.741, 18.047], [1.268, 1.582, 21.886], [3.239, 1.597, 21.874], [3.833, 3.167, 20.891], [0.691, 3.167, 20.879], [1.263, 0.001, 19.017], [3.237, 6.334, 19.032], [3.832, 1.6, 18.047], [0.666, 1.594, 18.047], [1.268, 4.753, 21.886], [3.239, 4.736, 21.874], [3.827, 6.334, 20.905], [0.666, 0.0, 20.889], [6.424, 3.168, 19.039], [8.396, 3.167, 19.036], [8.98, 4.757, 18.04], [5.806, 4.746, 18.047], [6.409, 1.59, 21.879], [8.379, 1.586, 21.881], [9.004, 3.166, 20.902], [5.784, 3.167, 20.891], [6.398, 0.001, 19.034], [8.371, 6.334, 19.032], [8.98, 1.577, 18.039], [5.807, 1.589, 18.047], [6.409, 4.744, 21.879], [8.379, 4.748, 21.881], [8.979, 6.334, 20.893], [5.803, 0.0, 20.899]]}, "run_times": ["r²SCAN+rVV10 relaxation of a strained layer in VASP, 2 runs (4 to 32 atoms): 195 to 2,378 s each on 16 vCPUs (AMD EPYC).", "r²SCAN and HSE06 levels of a strained layer in VASP, 2 runs (4 to 32 atoms): 397 to 5,824 s each on 16 vCPUs (AMD EPYC).", "r²SCAN levels of a strained layer, without and with spin–orbit coupling, in VASP, 2 runs (4 to 32 atoms): 65 to 974 s each on 16 vCPUs (AMD EPYC).", "r²SCAN relaxation of the superlattice in VASP (128 atoms): 1,490 s on 60 vCPUs (AMD EPYC)."]}